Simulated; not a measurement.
{"formula": "C4H12N18O4Zn", "space_group": "P2_1/c", "property": "refractive index and optical absorption", "method": {"name": "r²SCAN+rVV10 by independent particles, moved to HSE06's gap, without excitons, local fields, phonons or spin–orbit coupling", "program": "dft", "known_error": "In our tests on three crystals of molecules or rare-gas atoms the refractive index was 6 to 9% too high, partly because their relaxed cells are denser than the measured ones."}, "notes": ["Local fields, which are strong in a molecule or a molecular ion, would lower the index most along its bonds, and can halve the birefringence, though they hardly changed a carbonate's.", "The onsets rest on HSE06's gap, which is too narrow in such crystals, and leave out excitons, which lower a real edge and so take back much of that error, or reverse it. In our two tests, that gap lay 0.3 and 0.4 eV above the measured edge of absorption.", "Coordinates of k are in the reciprocal axes of the conventional cell.", "The remaining notes are on the crystal's structure and ground state.", "In a crystal of molecules, the gap in r²SCAN+rVV10 was typically 35 to 45% narrower than by G₀W₀ in our tests."], "values": {"refractive_index_at_long_wavelengths": 1.73, "electronic_permittivity": 3.0, "refractive_index_at_589_nm": 1.76, "refractive_index_at_589_nm_by_polarisation": {"at 18° from c": 1.5, "at 36° from a": 1.86, "along b": 1.9}, "birefringence_at_long_wavelengths": 0.372, "birefringence_at_589_nm": 0.4, "abbe_number": 36, "onset_of_direct_absorption_at_1_per_μm_eV": 4.84, "onset_above_band_gap_eV": 0.0, "onset_of_direct_absorption_at_10_per_μm_eV": 5.14, "direct_absorption_at_589_nm_per_μm": 0, "efficiency_of_an_ideal_solar_cell_0.5_μm_thick_by_direct_absorption_percent": 0.0}, "structure": {"cell": {"a": 7.399, "b": 15.022, "c": 6.603, "beta": 107.47}, "sites": [["Zn", "2a", 0, 0, 0], ["C", "4e", 0.2588, 0.1725, 0.0829], ["C", "4e", 0.4289, 0.0398, 0.2201], ["O", "4e", 0.0378, 0.5434, 0.2123], ["O", "4e", 0.3588, 0.7361, 0.9946], ["N", "4e", 0.0101, 0.7044, 0.641], ["N", "4e", 0.0733, 0.2211, 0.4188], ["N", "4e", 0.0989, 0.1359, 0.9577], ["N", "4e", 0.2432, 0.2387, 0.5587], ["N", "4e", 0.2883, 0.5186, 0.6456], ["N", "4e", 0.3707, 0.5983, 0.6839], ["N", "4e", 0.4099, 0.1307, 0.2126], ["N", "4e", 0.4056, 0.0011, 0.6957], ["N", "4e", 0.4494, 0.0878, 0.7214], ["H", "4e", 0.0079, 0.6046, 0.1644], ["H", "4e", 0.158, 0.5284, 0.1857], ["H", "4e", 0.2486, 0.7152, 0.8826], ["H", "4e", 0.3237, 0.708, 0.5491], ["H", "4e", 0.3319, 0.1843, 0.6272], ["H", "4e", 0.517, 0.169, 0.3154]], "relaxed_in": "r²SCAN+rVV10", "starting_structure": "a measured one from the Crystallography Open Database"}, "ground_state": {"method": "r²SCAN+rVV10", "program": "dft", "energy_above_hull_meV_per_atom": 217, "magnetic_order": "none"}, "notes_on_the_results": {"notes": ["Every transition is moved up by 1.03 eV, which makes the least direct gap 4.84 eV, as in HSE06. That is also its band gap.", "The transition across r²SCAN+rVV10's least direct gap, at the zone-boundary point k = (0.5, 0, 0), is weak: its Kane energy 2|p|²/m is 0.22 eV, as a mean over polarisations. The first transition at that point whose mean Kane energy is 1 eV or more lies 1.32 eV higher.", "Some polarisation reaches 1 per μm at 4.84 eV, and at 5.15 eV all of them do, a spread of 0.31 eV. The first polarisation lies along b and the last at 10° from a, 90° apart.", "Up to 12 eV, the mean ε₂, smoothed by 0.1 eV, has peaks of 1.2 at 5.2 eV, 4.3 at 6.3 eV, 3.7 at 8.0 eV and 1.6 at 9.7 eV.", "The remaining notes are on the crystal's structure and ground state.", "Its volume ends 6% smaller than in the measured structure from which it began. The calculation leaves out thermal and zero-point expansion."]}, "run_times": {"this_property": ["HSE06 single point with band energies (78 atoms, 10 k-points, bands at 6 k-points): 42 s on 32 vCPUs (Intel Xeon).", "r²SCAN+rVV10 single point with independent-particle optics (78 atoms, 24 k-points, 12-point k-mesh for the optics, 331 bands, k·p interpolation between the k-points): 66 s on 16 vCPUs (Intel Xeon).", "r²SCAN+rVV10 single point with independent-particle optics (78 atoms, 24 k-points, 1 k-point for the optics, 114 empty bands): 62 s on 16 vCPUs (Intel Xeon).", "Together these used 57 vCPU-minutes."]}}